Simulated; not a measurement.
{"formula": "Ca2MgSi2O7", "space_group": "P-42_1m", "property": "relaxed structure and ground state", "method": {"name": "r²SCANh", "program": "dft", "in_general": "The crystal is relaxed with density functional theory in a plane-wave PAW code, using r²SCANh, a hybrid of r²SCAN with a tenth of exact exchange, with spin. DFT starts from a learned potential's guess (PET-MAD or PET-OMat) where that lies near the starting structure, and from the starting structure too where the guess goes far. A few collinear magnetic orders are tried wherever a moment survives, and the relaxation keeps the starting symmetry unless such an order lowers it. All this is at 0 K, for perfectly ordered crystals, without zero-point energy, spin–orbit coupling, a Hubbard U or long-range dispersion forces. Here r²SCAN relaxes each crystal first and searches its magnetic orders. r²SCANh then relaxes it again on a coarser k-mesh, and its energy is corrected to the usual mesh by the change that r²SCAN shows between the two. That leaves an error of about 2 meV per atom in an insulator, and up to 20 in a metal. Where both functionals give a crystal no moments and a gap of over 0.15 eV, and r²SCAN shows that the coarser mesh displaces its structure, that is corrected in the same way."}, "values": {"volume_Å3_per_atom": 12.64, "density_g_per_cm3": 2.98, "formation_energy_eV_per_atom": -3.242, "band_gap_eV": 6.11, "least_direct_gap_eV": 6.6, "magnetic_order": "none"}, "structure": {"cell": {"a": 7.807, "c": 4.976}, "sites": [["Ca", "4e", 0.1682, 0.6682, 0.4956], ["Mg", "2a", 0, 0, 0], ["Si", "4e", 0.3592, 0.8592, 0.0688], ["O", "2c", 0, 0.5, 0.8147], ["O", "4e", 0.3583, 0.8583, 0.7479], ["O", "8f", 0.0819, 0.1849, 0.7819]], "relaxed_in": "r²SCANh", "starting_structure": "a calculated one from the Materials Project", "before_relaxation": {"space_group": "P-42_1m", "cell": {"a": 7.908, "c": 5.053}, "sites": [["Ca", "4e", 0.1699, 0.6699, 0.4973], ["Mg", "2a", 0, 0, 0], ["Si", "4e", 0.3591, 0.8591, 0.0693], ["O", "2c", 0, 0.5, 0.8135], ["O", "4e", 0.3573, 0.8573, 0.7495], ["O", "8f", 0.082, 0.1848, 0.7809]]}}, "notes_on_the_results": {"notes": ["Relaxed Ca₂MgSi₂O₇: space group P-42_1m, 24 atoms in the primitive cell, 12.64 Å³ per atom, 2.98 g/cm³", "Neighbours: Ca has 8 O at 2.39 to 2.71 Å. Mg has 4 O at 1.92 Å [MgO₄ tetrahedron]. Si has 4 O (1 at 1.60, 2 at 1.62 and 1 at 1.66 Å) [SiO₄ tetrahedron, angles 102 to 117°]. O1 has 2 Si at 1.66 Å (139° apart) and 2 Ca at 2.44 Å. O2 has 1 Si at 1.60 Å and 3 Ca (1 at 2.45 and 2 at 2.71 Å). O3 has 1 Si at 1.62 Å, 1 Mg at 1.92 Å and 2 Ca at 2.39 and 2.68 Å. The shortest Ca–Si distance is 2.99 Å, Mg–Si 3.03 Å, Si–Si 3.11 Å, Ca–Ca 3.71 Å and Ca–Mg 3.81 Å.", "Formation energy: −3.242 eV per atom, from fcc Ca (space group Fm-3m), hcp Mg (space group P6_3/mmc), Si (space group Fd-3m) and O₂ molecules.", "Magnetism: no moments.", "r²SCAN had relaxed the crystal to 12.70 Å³ per atom.", "Band gap (r²SCANh): 6.11 eV, indirect, from Z to Γ. The least direct gap is 6.60 eV, at Γ. On this structure r²SCAN's gap is 5.26 eV, and its least direct gap is 5.73 eV."]}, "run_times": {"this_calculation": ["The learned potential PET-MAD, first guess at the structure, which DFT may not use (24 atoms): 12 s on 4 vCPUs (Intel Xeon).", "r²SCAN single point, 4 runs (24 atoms): from 10 s (12 k-points) to 37 s (45 k-points, spin-polarised) on 4 vCPUs, summing to 88 s.", "r²SCAN relaxation (24 atoms, 45 k-points, 5 steps): 13 s on 16 vCPUs (AMD EPYC).", "r²SCANh relaxation (24 atoms, 12 k-points, 6 steps): 2.2 min on 16 vCPUs (Intel Xeon).", "r²SCAN single point with band energies (24 atoms, 45 k-points, bands at 43 k-points): 9 s on 16 vCPUs (AMD EPYC).", "r²SCAN single point with band energies (24 atoms, 45 k-points, bands at 13 k-points): 30 s on 4 vCPUs (Intel Xeon).", "r²SCANh single point (24 atoms, 16 k-points): 17 s on 16 vCPUs (AMD EPYC).", "Together these used 54 vCPU-minutes."]}}